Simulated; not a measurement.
{"what": "the O 1s, Hf 4f, Si 2p and Zr 3d XPS lines at a defect", "defect": "a vacancy of O", "passivant": "H", "place": "0.3 Å into the orthorhombic Hf₀.₅Zr₀.₅O₂ from interface 1, orthorhombic Hf₀.₅Zr₀.₅O₂(100) under amorphous SiO₂", "stack": "orthorhombic Hf₀.₅Zr₀.₅O₂(100) on amorphous SiO₂", "series": ["XPS lines: the passivants of one O vacancy (at O233, a vacancy of O) in a stack of orthorhombic Hf₀.₅Zr₀.₅O₂(100) on amorphous SiO₂, by the passivant"], "model": "The clean cell has 261 atoms and is 11.3 × 11.3 Å in the plane. It repeats 13 Å of orthorhombic Hf₀.₅Zr₀.₅O₂ and 13 Å of amorphous SiO₂, with no vacuum. The periodic stack has 13 Å of orthorhombic Hf₀.₅Zr₀.₅O₂(100), at its own lattice, and 13 Å of amorphous SiO₂, with two abrupt interfaces and no hydrogen. The crystal's longest axis is normal to the interfaces, so it is polarised along them, and not across them. The glass was melted and quenched between the crystal's faces, with springs to keep the crystal whole, on the learned potential NEP89, and then annealed on the learned potential PET-MAD, while a restraint kept the layers from polarising along the normal. This one was chosen from 8 that r²SCAN relaxed, by their energies, gaps, built-in fields and odd coordinations. It was made with Hf, of which Zr then replaced half, in an ordered pattern. r²SCAN aged it by keeping whichever of 252 local disturbances lowered it, and relaxed its atoms and its period. It is one model of many possible local structures.", "method": "XPS binding energies by ΔSCF in VASP 6.6.1, with plane waves to 420 eV and PAW potentials, in the screened hybrid HSE06, the meta-GGA r²SCAN and the GGA PBEsol, each self-consistent. A binding energy is the total energy with one core electron taken from one atom, less the ground state's, with the atoms held. The valence electrons relax about the hole. The hole is spherical and has no spin, and the other core electrons are frozen, so there are no multiplets, spin–orbit splittings, satellites or widths. The structures were relaxed beforehand in our DFT code's HSE06. The runs have the one k-point (¼, ¼, ¼). The electron leaves the cell, and the hole's periodic images are removed by this study's own solution of Komsa and Pasquarello's model, with the layers' calculated optical permittivities. That leaves a lone hole at its nearest interface, with the thick layer on each side going on for ever, and with any layer of under 8.5 Å between them as it is. No layer has free carriers. The defect has the lowest form that a search found near its site, from starts that were built by rule or proposed by learned potentials. It's named as it was built, and its bonds show what it became. Only a few of the added and near atoms have a hole. Most near ones were picked for a bond to an added atom or for the largest change of their potential in our DFT code, so they aren't typical. Each charge has the spin that a search for lower electronic states found in our DFT code, and keeps it with the hole. Of the charges that stayed at the defect, those given are up to three that HSE06 has lowest as the Fermi level crosses the gap of orthorhombic Hf₀.₅Zr₀.₅O₂, with the one at its top, and the neutral one of a bare O vacancy. None under −4 was tried, and those over +4 only for some impurities and added protons. The defect's own images are removed by that model too, with static permittivities, and its cell is lined up with the clean stack at the far atoms. The PAW files are H, Hf_sv_GW, O, Si_GW and Zr_sv. VASP's warning from BRMIX comes once, as a charged cell's run starts from neutral atoms' densities, and is harmless there. Where mixing didn't settle, a run went on by direct minimisation, and any error from FEXCP is that first try's.", "known_errors": "Against measurements, this study's HSE06 values (r²SCAN's at metals) were off on average by 0.32 eV (28.4%) in 55 shifts of atoms at interfaces or defects (with the right sign in 50 of the 51 of 0.3 eV or more), 0.33 eV (12.1%) in 16 shifts between layers (with the right sign in 16 of the 16 of 0.3 eV or more) and 0.42 eV (42% of a typical shift of 1 eV) in 38 lines counted from another element's or from a metal's Fermi level. Our marks are 25% with nine right signs in ten for each of the first two groups, and 0.5 eV for the third. By those, the first misses. Without GeO₂'s values, whose miss led us to change Ge's PAW file, the first group was 0.29 eV (26.6%) off, and the first misses. 49 more measured values have no calculated one. A measured peak's assignment to a bonding is itself often inferred, and some were measured on another shell, as Ga's and Ge's 3d. Of the shifts in the first two groups, O's 12 were 0.50 eV (32.1%) off; Si's 36 were 0.20 eV (10.8%) off. As a test of the frozen core, HSE06's shifts between gas molecules were set against all-electron ΔSCF in PySCF: O 1s was, on average over 15 shifts, 0.02 eV (1%) off; Hf 4f was, on average over 3 shifts, 0.29 eV (21%) too large; Si 2p was, on average over 5 shifts, 0.26 eV (12%) too large; Zr 3d was, in one shift, 0.09 eV (4%) too large. In r²SCAN, a cell of twice the area moved six shifts in three clean stacks by up to 0.04 eV (4% of a shift of 1 eV), and a 4 × 4 mesh of k-points by up to 0.01. A shift between two layers includes this model's interface dipole. Its error can only be judged from the band offsets, which have the functional's own error too. Over this study's defects the size checks average 0.02, 0.03 and 0.07 eV at charges 0, ±1 and ±2 (about 9, 3 and 6% of the initial-state changes), though far-reaching forms have none. At ±3 and ±4, where few have one, the correction for the defect's images averages 0.4 eV (25%). No higher charge has one, so those are the least sure. ", "notes": ["With the defect in charge +3, the passivant has left the vacancy's neighbours, and bonds only to O199; H262 lies 6.0 Å from the site of O233, on which it was put; 5 bonds beyond the defect's own atoms have formed or broken, so the changes include a rearrangement of the stack.", "With the defect in charge +1, 5 bonds beyond the defect's own atoms have formed or broken, so the changes include a rearrangement of the stack.", "With the defect in charge −1, H262 lies 2.0 Å from the site of O233, on which it was put."], "conventions": "A shift is positive where the binding energy is higher, and counts from a layer's mean line in the clean stack: O 1s, Hf 4f and Zr 3d from that of the orthorhombic Hf₀.₅Zr₀.₅O₂ and Si 2p from that of the amorphous SiO₂. A mean line is that of the layer's regular inner atoms, with their mean initial state and the mean screening of up to three of them. A shift's initial-state part is that of the core's Kohn–Sham level in the ground state, and its final-state part is the rest, which comes from how the hole is screened. Each binding energy is calculated as a difference from the same line in a gas, and put on an absolute scale by the measured O 1s at 539.9 eV in H₂O (as given in Huang, J. Chem. Theory Comput., 20, 7990, 2024) and Si 2p at 107.3 eV in SiH₄ (as given in Ozaki, arXiv:1607.05544, 2016). A shift uses no measured value. The valence edge of orthorhombic Hf₀.₅Zr₀.₅O₂ is its bulk's, at the layer's middle in the clean stack, in each functional's own bands, and a crystal's includes spin–orbit coupling. Its distance from this cell's last filled level is our DFT code's, with r²SCAN's for PBEsol. A measurement from the Fermi level is higher by that level's height over the edge. An IAO charge is an atom's charge in our DFT code's intrinsic atomic orbitals, in HSE06, without the hole. Atoms keep their numbers in the clean stack. A depth counts from the plane that divides two layers, which an interface's own atoms can lie on either side of. Interface 1 is orthorhombic Hf₀.₅Zr₀.₅O₂(100) under amorphous SiO₂. Interface 2 is orthorhombic Hf₀.₅Zr₀.₅O₂(100) over amorphous SiO₂. Added atoms follow the last. A change is an atom's binding energy with the defect, less its own in the clean stack. Places in Å count from the defect's centre, with z across the layers.", "mean_lines_of_the_clean_stack": [{"line": "Hf 4f", "layer": "orthorhombic Hf₀.₅Zr₀.₅O₂", "inner_atoms": 15, "of_which_a_hole_counts_in_the_mean": 3, "shift_eV": "the zero", "Hf 4f binding energy from the valence edge of orthorhombic Hf₀.₅Zr₀.₅O₂, less that of gaseous HfF₄ from the vacuum, eV": {"HSE06": -11.66, "r²SCAN": -10.88, "PBEsol": -10.62}, "standard_deviation_of_their_initial_state_shifts_in_PBEsol_eV": 0.1, "slope_of_the_layer's_initial_state_shifts_along_z_in_PBEsol_eV_per_nm": 0.14, "part of the line that is screening by the other layers, in the continuum model, eV": 0.06}, {"line": "Zr 3d", "layer": "orthorhombic Hf₀.₅Zr₀.₅O₂", "inner_atoms": 15, "of_which_a_hole_counts_in_the_mean": 3, "shift_eV": "the zero", "Zr 3d binding energy from the valence edge of orthorhombic Hf₀.₅Zr₀.₅O₂, less that of gaseous ZrF₄ from the vacuum, eV": {"HSE06": -11.93, "r²SCAN": -11.14, "PBEsol": -10.85}, "standard_deviation_of_their_initial_state_shifts_in_PBEsol_eV": 0.07, "slope_of_the_layer's_initial_state_shifts_along_z_in_PBEsol_eV_per_nm": 0.14, "part of the line that is screening by the other layers, in the continuum model, eV": 0.05}, {"line": "O 1s", "layer": "orthorhombic Hf₀.₅Zr₀.₅O₂", "inner_atoms": 46, "of_which_a_hole_counts_in_the_mean": 3, "shift_eV": "the zero", "O 1s binding energy from the valence edge of orthorhombic Hf₀.₅Zr₀.₅O₂, eV": {"HSE06": 527.29, "r²SCAN": 527.99, "PBEsol": 528.4}, "standard_deviation_of_their_initial_state_shifts_in_PBEsol_eV": 0.2, "slope_of_the_layer's_initial_state_shifts_along_z_in_PBEsol_eV_per_nm": 0.14, "part of the line that is screening by the other layers, in the continuum model, eV": 0.05}, {"line": "Si 2p", "layer": "amorphous SiO₂", "inner_atoms": 22, "of_which_a_hole_counts_in_the_mean": 3, "shift_eV": "the zero", "Si 2p binding energy from the valence edge of orthorhombic Hf₀.₅Zr₀.₅O₂, eV": {"HSE06": 100.08, "r²SCAN": 100.8, "PBEsol": 100.9}, "standard_deviation_of_their_initial_state_shifts_in_PBEsol_eV": 0.19, "slope_of_the_layer's_initial_state_shifts_along_z_in_PBEsol_eV_per_nm": -0.28, "part of the line that is screening by the other layers, in the continuum model, eV": -0.11}, {"line": "O 1s", "layer": "amorphous SiO₂", "inner_atoms": 40, "of_which_a_hole_counts_in_the_mean": 3, "shift_eV": {"HSE06": 1.84, "r²SCAN": 1.93, "PBEsol": 1.84}, "O 1s binding energy from the valence edge of orthorhombic Hf₀.₅Zr₀.₅O₂, eV": {"HSE06": 529.13, "r²SCAN": 529.92, "PBEsol": 530.24}, "standard_deviation_of_their_initial_state_shifts_in_PBEsol_eV": 0.16, "slope_of_the_layer's_initial_state_shifts_along_z_in_PBEsol_eV_per_nm": -0.28, "part of the line that is screening by the other layers, in the continuum model, eV": -0.11}], "the_same_atoms_in_the_clean_stack": [{"atom": "O199", "place": "0.6 Å into the amorphous SiO₂ from interface 1", "bonds_angstrom": {"Si187": 1.579, "Hf47": 2.072}, "bond_angles_degrees": [97], "iao_charge": -0.88, "O 1s shift, eV": {"HSE06": -0.18, "r²SCAN": -0.13, "PBEsol": -0.16}, "parts_of_PBEsol's_shift_eV": {"initial_state": -0.93, "final_state": 0.77}}, {"atom": "Hf46", "place": "1.3 Å into the orthorhombic Hf₀.₅Zr₀.₅O₂ from interface 1", "bonds_angstrom": {"O243": 1.934, "O117": 2.017, "O121": 2.048, "O225": 2.125, "O233": 2.138, "O98": 2.453, "O103": 2.643}, "iao_charge": 1.56, "Hf 4f shift, eV": {"HSE06": -0.11, "r²SCAN": -0.1, "PBEsol": -0.08}, "parts_of_PBEsol's_shift_eV": {"initial_state": -0.25, "final_state": 0.17}}, {"atom": "Si169", "place": "0.4 Å into the amorphous SiO₂ from interface 1", "bonds_angstrom": {"O254": 1.568, "O233": 1.604, "O214": 1.607, "O242": 1.668}, "iao_charge": 1.77, "Si 2p shift, eV": {"HSE06": -0.09, "r²SCAN": -0.15, "PBEsol": -0.18}, "parts_of_PBEsol's_shift_eV": {"initial_state": 0.33, "final_state": -0.51}}, {"atom": "Zr44", "place": "1.5 Å into the orthorhombic Hf₀.₅Zr₀.₅O₂ from interface 1", "bonds_angstrom": {"O250": 2.019, "O97": 2.082, "O126": 2.084, "O103": 2.11, "O233": 2.195, "O119": 2.252, "O242": 2.482}, "iao_charge": 1.64, "Zr 3d shift, eV": {"HSE06": 0.32, "r²SCAN": 0.3, "PBEsol": 0.26}, "parts_of_PBEsol's_shift_eV": {"initial_state": 0.17, "final_state": 0.09}}], "with_the_defect": [{"charge": "+3", "net_spin_moment_mu_B": 0, "Fermi levels at which our DFT code's HSE06 has it lowest of the charges that stayed at the defect, in eV over the valence edge of orthorhombic Hf₀.₅Zr₀.₅O₂ where that layer comes nearest, in a gap of 5.57 eV": [0.0, 3.49], "place": "1.4 Å into the amorphous SiO₂ from interface 1", "new_bonds_angstrom": {"Hf49–O250": 2.51, "Hf50–O92": 2.45, "O135–Si169": 1.61, "O199–H262": 0.98}, "broken_bonds_angstrom": {"Hf50–O135": 3.3, "Hf50–O242": 2.89}, "atoms_with_a_hole": [{"atom": "O199", "which": "bonded to the added H", "place": "0.7 Å into the amorphous SiO₂ from interface 1", "bonds_angstrom": {"H262": 0.98, "Si187": 1.64, "Hf47": 2.304}, "bond_angles_degrees": [95, 121, 135], "iao_charge": -0.78, "O 1s shift, eV": {"HSE06": 3.34, "r²SCAN": 3.36, "PBEsol": 3.11}, "parts_of_PBEsol's_shift_eV": {"initial_state": 1.73, "final_state": 1.38}, "change_eV": {"HSE06": 3.52, "r²SCAN": 3.48, "PBEsol": 3.27}, "parts_of_PBEsol's_change_eV": {"initial_state": 2.66, "final_state": 0.61}}, {"atom": "Hf46", "which": "4.6 Å from the defect's centre", "place": "1.4 Å into the orthorhombic Hf₀.₅Zr₀.₅O₂ from interface 1", "bonds_angstrom": {"O243": 1.927, "O121": 1.998, "O117": 2.017, "O225": 2.087, "O98": 2.184, "O103": 2.568}, "iao_charge": 1.55, "Hf 4f shift, eV": {"HSE06": 0.38, "r²SCAN": 0.35, "PBEsol": 0.33}, "parts_of_PBEsol's_shift_eV": {"initial_state": 0.19, "final_state": 0.14}, "change_eV": {"HSE06": 0.49, "r²SCAN": 0.45, "PBEsol": 0.41}, "parts_of_PBEsol's_change_eV": {"initial_state": 0.44, "final_state": -0.03}}, {"atom": "Si169", "which": "6.6 Å from the defect's centre", "place": "0.9 Å into the amorphous SiO₂ from interface 1", "bonds_angstrom": {"O254": 1.583, "O135": 1.608, "O214": 1.618, "O242": 1.691}, "iao_charge": 1.77, "Si 2p shift, eV": {"HSE06": 0.7, "r²SCAN": 0.6, "PBEsol": 0.49}, "parts_of_PBEsol's_shift_eV": {"initial_state": 0.92, "final_state": -0.43}, "change_eV": {"HSE06": 0.79, "r²SCAN": 0.75, "PBEsol": 0.67}, "parts_of_PBEsol's_change_eV": {"initial_state": 0.59, "final_state": 0.08}}, {"atom": "Zr44", "which": "7.3 Å from the defect's centre", "place": "1.5 Å into the orthorhombic Hf₀.₅Zr₀.₅O₂ from interface 1", "bonds_angstrom": {"O97": 1.978, "O250": 2.06, "O126": 2.074, "O103": 2.089, "O119": 2.213, "O242": 2.41}, "iao_charge": 1.65, "Zr 3d shift, eV": {"HSE06": 0.95, "r²SCAN": 0.88, "PBEsol": 0.78}, "parts_of_PBEsol's_shift_eV": {"initial_state": 0.79, "final_state": -0.01}, "change_eV": {"HSE06": 0.63, "r²SCAN": 0.58, "PBEsol": 0.51}, "parts_of_PBEsol's_change_eV": {"initial_state": 0.62, "final_state": -0.11}}], "near_atoms_angstrom": {"H262": [0.0, 0.0, 0.0], "O199": [-0.47, -0.52, -0.69], "O232": [1.39, 0.78, 0.72], "Si187": [-1.57, -1.73, -0.67], "O134": [2.14, -0.34, -1.56], "Si178": [1.5, 0.13, 2.26], "Si177": [2.61, 0.73, -0.38], "Hf47": [0.59, -1.22, -2.61], "O243": [0.71, 2.25, -1.76], "O218": [0.06, 0.3, 3.02], "O239": [-1.02, -2.88, 0.32], "O255": [1.83, -1.44, 2.04], "O132": [-2.44, 1.53, -1.24], "O147": [-1.22, -2.34, -2.16], "O130": [-0.66, 0.16, -3.34], "O190": [1.21, -2.92, -1.36], "O205": [-3.11, -1.41, -0.94], "Hf46": [2.17, 2.96, -2.8], "Si169": [4.13, -5.07, -0.47], "Zr44": [-5.29, 4.19, -2.88]}, "PBEsol's initial-state changes of the near atoms' lines, with no hole, eV": {"O199 1s": 2.66, "O232 1s": 1.18, "Si187 2p": 1.17, "O134 1s": 0.81, "Si178 2p": 0.7, "Si177 2p": 0.91, "Hf47 4f": 0.89, "O243 1s": 0.56, "O218 1s": 0.58, "O239 1s": 0.93, "O255 1s": 0.67, "O132 1s": 0.58, "O147 1s": 0.72, "O130 1s": 0.56, "O190 1s": 0.78, "O205 1s": 0.55}}, {"charge": "+1", "net_spin_moment_mu_B": 0, "Fermi levels at which our DFT code's HSE06 has it lowest of the charges that stayed at the defect, in eV over the valence edge of orthorhombic Hf₀.₅Zr₀.₅O₂ where that layer comes nearest, in a gap of 5.57 eV": [3.5, 4.25], "place": "0.4 Å into the orthorhombic Hf₀.₅Zr₀.₅O₂ from interface 1", "new_bonds_angstrom": {"Zr44–H262": 2.05, "Hf46–H262": 1.98, "Hf49–O250": 2.59, "Hf50–O92": 2.47, "O135–Si169": 1.62}, "broken_bonds_angstrom": {"Hf50–O135": 3.27, "Hf50–O242": 2.89}, "atoms_with_a_hole": [{"atom": "O199", "which": "6.6 Å from the defect's centre", "place": "0.6 Å into the amorphous SiO₂ from interface 1", "bonds_angstrom": {"Si187": 1.585, "Hf47": 2.055}, "bond_angles_degrees": [99], "iao_charge": -0.87, "O 1s shift, eV": {"HSE06": -0.07, "r²SCAN": -0.02, "PBEsol": -0.06}, "parts_of_PBEsol's_shift_eV": {"initial_state": -0.81, "final_state": 0.75}, "change_eV": {"HSE06": 0.12, "r²SCAN": 0.11, "PBEsol": 0.09}, "parts_of_PBEsol's_change_eV": {"initial_state": 0.12, "final_state": -0.03}}, {"atom": "Hf46", "which": "bonded to the added H", "place": "1.3 Å into the orthorhombic Hf₀.₅Zr₀.₅O₂ from interface 1", "bonds_angstrom": {"O243": 1.958, "H262": 1.983, "O117": 2.006, "O121": 2.041, "O225": 2.079, "O103": 2.438, "O98": 2.818}, "iao_charge": 1.51, "Hf 4f shift, eV": {"HSE06": -0.03, "r²SCAN": -0.04, "PBEsol": -0.03}, "parts_of_PBEsol's_shift_eV": {"initial_state": -0.1, "final_state": 0.07}, "change_eV": {"HSE06": 0.08, "r²SCAN": 0.06, "PBEsol": 0.05}, "parts_of_PBEsol's_change_eV": {"initial_state": 0.16, "final_state": -0.11}}, {"atom": "Si169", "which": "2.7 Å from the defect's centre", "place": "1.0 Å into the amorphous SiO₂ from interface 1", "bonds_angstrom": {"O254": 1.58, "O135": 1.617, "O214": 1.618, "O242": 1.686}, "iao_charge": 1.77, "Si 2p shift, eV": {"HSE06": 0.49, "r²SCAN": 0.41, "PBEsol": 0.34}, "parts_of_PBEsol's_shift_eV": {"initial_state": 0.77, "final_state": -0.43}, "change_eV": {"HSE06": 0.57, "r²SCAN": 0.56, "PBEsol": 0.52}, "parts_of_PBEsol's_change_eV": {"initial_state": 0.45, "final_state": 0.07}}, {"atom": "Zr44", "which": "bonded to the added H", "place": "1.4 Å into the orthorhombic Hf₀.₅Zr₀.₅O₂ from interface 1", "bonds_angstrom": {"H262": 2.046, "O250": 2.052, "O126": 2.072, "O97": 2.113, "O103": 2.13, "O119": 2.222, "O242": 2.423}, "iao_charge": 1.61, "Zr 3d shift, eV": {"HSE06": 0.61, "r²SCAN": 0.59, "PBEsol": 0.53}, "parts_of_PBEsol's_shift_eV": {"initial_state": 0.55, "final_state": -0.02}, "change_eV": {"HSE06": 0.29, "r²SCAN": 0.29, "PBEsol": 0.26}, "parts_of_PBEsol's_change_eV": {"initial_state": 0.38, "final_state": -0.12}}], "near_atoms_angstrom": {"H262": [0.0, 0.0, 0.0], "Hf46": [-1.54, -0.93, -0.83], "Zr44": [1.8, 0.12, -0.97], "O103": [0.22, -0.21, -2.36], "O254": [-0.61, 1.1, 2.16], "O225": [-0.76, -2.35, 0.47], "O242": [1.6, 1.77, 0.8], "Si169": [0.11, 2.28, 1.38], "O214": [-0.67, 2.67, 0.02], "O121": [-2.42, 0.8, -1.46], "O126": [1.77, -1.9, -1.41], "O119": [1.3, 2.02, -2.01], "O250": [3.07, -0.68, 0.44], "O117": [-1.06, -2.34, -2.18], "O243": [-3.22, -1.59, -0.06], "O235": [-0.03, -1.19, 3.42], "Si162": [-0.61, 0.3, 3.57], "O199": [-4.49, -4.67, 1.04]}, "PBEsol's initial-state changes of the near atoms' lines, with no hole, eV": {"Hf46 4f": 0.16, "Zr44 3d": 0.38, "O103 1s": 0.33, "O254 1s": 0.31, "O225 1s": 0.34, "O242 1s": 0.1, "Si169 2p": 0.45, "O214 1s": 0.46, "O121 1s": 0.25, "O126 1s": 0.28, "O119 1s": 0.43, "O250 1s": 0.4, "O117 1s": 0.24, "O243 1s": 0.02, "O235 1s": 0.16, "Si162 2p": 0.24}}, {"charge": "−1", "net_spin_moment_mu_B": 0, "Fermi levels at which our DFT code's HSE06 has it lowest of the charges that stayed at the defect, in eV over the valence edge of orthorhombic Hf₀.₅Zr₀.₅O₂ where that layer comes nearest, in a gap of 5.57 eV": [4.27, 5.57], "place": "0.3 Å into the amorphous SiO₂ from interface 1", "new_bonds_angstrom": {"Hf46–H262": 2.1, "Si169–H262": 1.57}, "broken_bonds_angstrom": {"Si169–O242": 2.43}, "atoms_with_a_hole": [{"atom": "O199", "which": "5.4 Å from the defect's centre", "place": "0.6 Å into the amorphous SiO₂ from interface 1", "bonds_angstrom": {"Si187": 1.581, "Hf47": 2.058}, "bond_angles_degrees": [98], "iao_charge": -0.87, "O 1s shift, eV": {"HSE06": -0.38, "r²SCAN": -0.31, "PBEsol": -0.32}, "parts_of_PBEsol's_shift_eV": {"initial_state": -1.11, "final_state": 0.79}, "change_eV": {"HSE06": -0.19, "r²SCAN": -0.18, "PBEsol": -0.16}, "parts_of_PBEsol's_change_eV": {"initial_state": -0.18, "final_state": 0.02}}, {"atom": "Hf46", "which": "bonded to the added H", "place": "1.3 Å into the orthorhombic Hf₀.₅Zr₀.₅O₂ from interface 1", "bonds_angstrom": {"O243": 1.939, "O121": 2.048, "O117": 2.05, "O225": 2.09, "H262": 2.101, "O98": 2.48, "O103": 2.545}, "iao_charge": 1.38, "Hf 4f shift, eV": {"HSE06": -0.75, "r²SCAN": -0.75, "PBEsol": -0.71}, "parts_of_PBEsol's_shift_eV": {"initial_state": -0.63, "final_state": -0.08}, "change_eV": {"HSE06": -0.65, "r²SCAN": -0.65, "PBEsol": -0.63}, "parts_of_PBEsol's_change_eV": {"initial_state": -0.38, "final_state": -0.25}}, {"atom": "Si169", "which": "bonded to the added H", "place": "0.2 Å into the amorphous SiO₂ from interface 1", "bonds_angstrom": {"H262": 1.572, "O254": 1.612, "O214": 1.669, "Zr44": 2.834}, "iao_charge": 0.88, "Si 2p shift, eV": {"HSE06": -2.33, "r²SCAN": -2.42, "PBEsol": -2.23}, "parts_of_PBEsol's_shift_eV": {"initial_state": -1.06, "final_state": -1.17}, "change_eV": {"HSE06": -2.24, "r²SCAN": -2.28, "PBEsol": -2.05}, "parts_of_PBEsol's_change_eV": {"initial_state": -1.39, "final_state": -0.66}}, {"atom": "Zr44", "which": "4.0 Å from the defect's centre", "place": "1.4 Å into the orthorhombic Hf₀.₅Zr₀.₅O₂ from interface 1", "bonds_angstrom": {"O250": 2.05, "O97": 2.141, "O103": 2.149, "O126": 2.157, "O242": 2.186, "O119": 2.258, "Si169": 2.834}, "iao_charge": 1.52, "Zr 3d shift, eV": {"HSE06": -0.46, "r²SCAN": -0.42, "PBEsol": -0.38}, "parts_of_PBEsol's_shift_eV": {"initial_state": -0.22, "final_state": -0.16}, "change_eV": {"HSE06": -0.78, "r²SCAN": -0.72, "PBEsol": -0.64}, "parts_of_PBEsol's_change_eV": {"initial_state": -0.39, "final_state": -0.25}}], "near_atoms_angstrom": {"H262": [0.0, 0.0, 0.0], "Si169": [1.42, 0.65, -0.15], "Hf46": [0.16, -1.31, -1.64], "O254": [1.69, 0.83, 1.43], "O121": [-0.64, 0.47, -2.26], "O214": [1.05, 2.13, -0.83], "O243": [-1.4, -2.08, -0.78], "O225": [1.16, -2.53, -0.26], "O241": [-2.26, 2.1, -0.11], "O210": [-0.15, 0.02, 3.13], "Si162": [1.45, 0.06, 2.8], "Zr41": [-0.73, 2.54, -1.82], "O235": [1.92, -1.47, 2.72], "O197": [-3.67, -0.47, -0.22], "Si177": [0.52, -3.66, 0.71], "O103": [2.08, -0.52, -3.11], "O232": [-0.62, -3.43, 1.84], "Zr44": [3.66, -0.09, -1.72], "O199": [-2.52, -4.8, 0.22]}, "PBEsol's initial-state changes of the near atoms' lines, with no hole, eV": {"Si169 2p": -1.39, "Hf46 4f": -0.38, "O254 1s": -0.87, "O121 1s": -0.22, "O214 1s": -0.4, "O243 1s": -0.25, "O225 1s": -0.27, "O241 1s": -0.17, "O210 1s": -0.27, "Si162 2p": -0.46, "Zr41 3d": -0.23, "O235 1s": -0.38, "O197 1s": -0.15, "Si177 2p": -0.2, "O103 1s": -0.09, "O232 1s": -0.22}}], "agreement_of_the_functionals_on_the_changes": {"margin": 0.1, "all methods": {"on_each_atom's_sign": {"agree": 10, "disagree": 0, "too_close_to_tell": 2}, "on_each_pair's_order": {"agree": 61, "disagree": 0, "too_close_to_tell": 5}}, "r²SCAN against HSE06": {"on_each_atom's_sign": {"agree": 11, "disagree": 0, "too_close_to_tell": 1}, "on_each_pair's_order": {"agree": 62, "disagree": 0, "too_close_to_tell": 4}, "mean_difference": -0.015, "mean_absolute_difference_as_percent_of_the_mean_size": 3.1, "mean_absolute_difference_in_changes_between_atoms_as_percent_of_their_mean_size": 2.4}, "PBEsol against HSE06": {"on_each_atom's_sign": {"agree": 10, "disagree": 0, "too_close_to_tell": 2}, "on_each_pair's_order": {"agree": 61, "disagree": 0, "too_close_to_tell": 5}, "mean_difference": -0.0275, "mean_absolute_difference_as_percent_of_the_mean_size": 10.5, "mean_absolute_difference_in_changes_between_atoms_as_percent_of_their_mean_size": 9.6}}, "median minutes for one hole on 32 CPUs, with each functional starting from the last one's orbitals": {"PBEsol": 6.8, "r²SCAN": 6.9, "HSE06": 41.4}, "run_times": ["single points of the ground state in VASP, in PBEsol, then r²SCAN, then HSE06, 4 runs (261 atoms): 3,277 to 6,824 s each on 32 vCPUs (AMD EPYC, Intel Xeon).", "single points with a core hole in VASP, in PBEsol, then r²SCAN, then HSE06, 31 runs (261 atoms): 2,212 to 5,953 s each on 32 vCPUs (AMD EPYC, Intel Xeon)."]}